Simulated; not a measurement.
{"formula": "NbCuGa2", "space_group": "P4/mmm", "property": "electric field gradients and quadrupole couplings", "method": {"name": "r²SCAN", "program": "dft", "known_error": "In our tests on 74 crystals, 83 quadrupole couplings of various elements lay typically 10% from the measured ones, and within 25% four times in five, though small ones can be far off."}, "notes": ["The gradients are for atoms at rest. Vzz is the tensor's principal value of largest size. A coupling is the size of eQVzz/h, for the isotope's tabulated quadrupole moment Q (Stone, IAEA, INDC(NDS)-0833, 2021)."], "caution": "Some of these results are doubtful; see the notes after them.", "values": {"sites": {"Nb": {"Vzz_1e21_V_per_m2": 2.04, "asymmetry": 0.0, "isotope": "93Nb", "quadrupole_coupling_size_MHz": 15.7, "highest_NQR_line_MHz": 2.62}, "Cu": {"Vzz_1e21_V_per_m2": 4.07, "asymmetry": 0.0, "Vzz_axis": "along c", "isotope": "63Cu", "quadrupole_coupling_size_MHz": 21.7, "highest_NQR_line_MHz": 10.8}, "Ga": {"Vzz_1e21_V_per_m2": 9.06, "asymmetry": 0.51, "isotope": "69Ga", "quadrupole_coupling_size_MHz": 37.4, "highest_NQR_line_MHz": 19.5}}}, "structure": {"cell": {"a": 3.943, "c": 3.772}, "sites": [["Nb", "1a", 0, 0, 0], ["Cu", "1c", 0.5, 0.5, 0], ["Ga", "2e", 0, 0.5, 0.5]], "relaxed_in": "r²SCAN", "starting_structure": "a calculated one from the Alexandria database"}, "ground_state": {"method": "r²SCAN", "program": "dft", "energy_above_hull_meV_per_atom": 14, "magnetic_order": "none"}, "notes_on_the_results": {"notes": ["By Löwdin's projections, Cu's d orbitals hold 9.69 electrons, and dxy + dx²−y² − (dxz + dyz)/2 − dz² is −0.03, with z along the axis of Vzz. These counts move charge from anions to cations, so they compare only between sites with like neighbours, and to about 0.03 electron. A positive imbalance makes Vzz more positive, but uneven p orbitals, which aren't counted, often outweigh it.", "At Nb and Ga, a coarser mesh of k-points may change the gradient by up to a quarter, or by 0.04 × 10²¹ V/m² where it is small."]}, "run_times": {"this_property": ["r²SCAN single point with electric field gradients (4 atoms, 16,464 k-points): 21 s on 16 vCPUs (AMD EPYC).", "r²SCAN single point with electric field gradients (4 atoms, 6,750 k-points): 28 s on 4 vCPUs (AMD EPYC).", "r²SCAN single point (4 atoms, 3,528 k-points): 25 s on 4 vCPUs (AMD EPYC).", "Together these used 9.1 vCPU-minutes."]}}